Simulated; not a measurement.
{"formula": "La3SiN4F", "space_group": "Pnma", "property": "Seebeck coefficient against doping and temperature", "of": {"carriers": "holes"}, "method": {"name": "Boltzmann equation at a constant relaxation time, on HSE06's bands with spin–orbit coupling, as our own script fitted them to its levels and r²SCAN's", "program": "The DFT code and BoltzTraP2 26.3.1", "known_error": "In our only tests with gaps over 1 eV in r²SCAN, on three oxides and TiCoSb, whose gaps reach 2.2 eV, it fell short of all 14 measured coefficients, typically by a third. Our checks add no k-points between the lines that a note describes, so a value can occasionally be off by several times what they show, above all where many bands cross near an edge, as in a supercell."}, "notes": ["Each mass is that of one parabolic band with as many holes and the same conductivity or Seebeck coefficient.", "The values without an axis are for grains of all orientations side by side.", "While one sign of carrier conducts, the coefficient depends on how the relaxation time changes with energy, and not on its length. The second set of values has scattering in proportion to the density of states, which in doped crystals missed measurements by more, nearly always falling short, and sometimes had the wrong sign.", "The highest power factor is sought among the dopings of 10¹⁷ to 10²¹ per cm³ that give the coefficient the carriers' own sign, and leave the Fermi level within 0.5 eV of the gap.", "Doping only moves the Fermi level in the static crystal's bands, which is crude at 10²¹ per cm³. Phonon drag and polarons are left out, and whether the crystal can be so doped or so heated isn't calculated.", "The remaining notes are on the crystal's structure and ground state.", "The gap in r²SCAN is typically 20 to 30% too narrow, by our tests."], "structure": {"cell": {"a": 9.936, "b": 7.739, "c": 6.9}, "sites": [["La", "4c", 0.0335, 0.25, 0.0861], ["La", "8d", 0.1624, 0.0253, 0.5995], ["Si", "4c", 0.3935, 0.25, 0.809], ["N", "4c", 0.2232, 0.25, 0.8731], ["N", "4c", 0.4925, 0.25, 0.0199], ["N", "8d", 0.0777, 0.5568, 0.1906], ["F", "4c", 0.2736, 0.25, 0.3378]], "relaxed_in": "r²SCAN", "starting_structure": "a calculated one from the Materials Project"}, "values": {"net_doping_per_cm3": [1e+18, 1e+19, 1e+20, 1e+21], "seebeck_coefficient_microvolt_per_K": {"300 K": [642, 443, 246, 67], "600 K": [701, 503, 304, 110], "900 K": [731, 533, 334, 135]}, "seebeck_coefficient_with_scattering_by_density_of_states_microvolt_per_K": {"300 K": [626, 427, 230, 60], "600 K": [688, 489, 291, 100], "900 K": [718, 519, 321, 121]}, "seebeck_coefficient_by_axis_microvolt_per_K": {"a": {"300 K": [638, 440, 244, 75], "600 K": [705, 507, 309, 115], "900 K": [737, 539, 340, 142]}, "b": {"300 K": [647, 448, 251, 72], "600 K": [707, 509, 310, 115], "900 K": [736, 537, 338, 138]}, "c": {"300 K": [632, 433, 234, 48], "600 K": [682, 484, 285, 88], "900 K": [713, 514, 316, 118]}}, "conductivity_over_relaxation_time_1e18_per_ohm_m_s": {"300 K": [0.019, 0.19, 1.9, 17], "600 K": [0.017, 0.17, 1.7, 15], "900 K": [0.015, 0.15, 1.5, 13]}, "conductivity_over_relaxation_time_by_axis_1e18_per_ohm_m_s": {"a": {"300 K": [0.0071, 0.071, 0.7, 6.2], "600 K": [0.0064, 0.064, 0.63, 5.8], "900 K": [0.0057, 0.057, 0.56, 5.1]}, "b": {"300 K": [0.036, 0.36, 3.6, 33], "600 K": [0.033, 0.33, 3.3, 31], "900 K": [0.03, 0.3, 3.0, 27]}, "c": {"300 K": [0.015, 0.15, 1.5, 11], "600 K": [0.012, 0.12, 1.2, 9.0], "900 K": [0.0095, 0.094, 0.93, 7.5]}}, "fermi_level_below_the_valence_band_top_eV": {"300 K": [-0.14, -0.08, -0.01, 0.1], "600 K": [-0.32, -0.2, -0.08, 0.09], "900 K": [-0.52, -0.34, -0.16, 0.06]}, "conductivity_mass_in_electron_masses": {"300 K": [1.5, 1.5, 1.5, 1.7], "600 K": [1.6, 1.6, 1.7, 1.9], "900 K": [1.9, 1.9, 1.9, 2.1]}, "seebeck_mass_in_electron_masses": {"300 K": [3.2, 3.1, 3.0, 2.3], "600 K": [2.5, 2.5, 2.5, 2.0], "900 K": [2.1, 2.1, 2.1, 1.8]}, "highest_power_factor_over_relaxation_time_1e10_W_per_m_K2_s": {"300 K": 13, "600 K": 23, "900 K": 27}, "doping_at_that_power_factor_per_cm3": {"300 K": 3e+20, "600 K": 4e+20, "900 K": 5e+20}, "seebeck_coefficient_at_that_power_factor_microvolt_per_K": {"300 K": 169, "600 K": 180, "900 K": 188}, "gap_of_these_bands_eV": 3.03}, "ground_state": {"method": "r²SCAN", "program": "dft", "energy_above_hull_meV_per_atom": 0, "magnetic_order": "none"}, "notes_on_the_results": {"notes": ["The bands are r²SCAN's, corrected by a fit to HSE06's own levels at 35 k-points. Near the edges the fit misses a point that is left out of it by about 7 meV, on average.", "The bands have a gap of 3.03 eV, against a gap of 2.37 eV in r²SCAN with spin–orbit coupling. HSE06 places f bands only roughly, so these results would be unreliable if the narrow f bands of La lay near a band edge, which this calculation doesn't tell.", "Within 0.3 eV of their top, the valence bands have maxima at the zone-boundary point k = (0.5, 0, 0.5) (one valley, shared by 2 bands). Here k is in the reciprocal axes of the conventional cell. Valleys with a barrier of under 15 meV between them count as one. Where two bands cross, the interpolation can make the crossing look like a valley.", "The sums count the calculated bands' states within 1.2 eV of the band edges, with BoltzTraP2's limit on the Fermi function's argument (fd._FD_XMAX) set to 60. For the second set, our script finds the mean squared velocity at each energy in bins of 0.005 meV, on up to eight randomly shifted k-meshes.", "BoltzTraP2 interpolated the bands from 300 k-points that symmetry leaves distinct, and misses further points near the edges by about 3 meV. The crystal's lattice planes lie up to 9.9 Å apart, so each k-point near a band edge was put on a line of 12 across the zone, at right angles to those planes. As a check, the sums were repeated with lines of half as many, and with a Fourier series that is smoother from one line to the next, each time with other random shifts. That changes the given tables of Seebeck coefficients and conductivities by 5% or less, with a coefficient's size taken as at least 86 μV/K and at most 500."]}, "run_times": {"this_property": ["r²SCAN+SOC single point with band energies, 7 runs (36 atoms, 24 k-points): from 30 s (bands at 4 k-points) to 96 s (bands at 47 k-points) on 16 vCPUs (AMD EPYC), summing to 7.4 min.", "Gaussian-process model of a hybrid's correction to the bands, 3 runs: 2 to 3 s each on 4 vCPUs (Intel Xeon), summing to 7 s.", "HSE06+SOC single point with band energies, 5 runs (36 atoms, 8 k-points, bands at 6 k-points, light settings): 2.6 to 3.0 min each on 32 vCPUs (AMD EPYC), summing to 14 min.", "r²SCAN+SOC single point with band energies, 4 runs (36 atoms, 24 k-points): from 2.0 min (bands at 42 k-points) to 6.5 min (bands at 41 k-points) on 16 vCPUs (Intel Xeon), summing to 15 min.", "BoltzTraP2, band interpolation and Boltzmann transport, 3 runs (36 atoms, 26 bands): from 16 s (198 irreducible k-points) to 20 s (300 irreducible k-points) on 4 vCPUs (Intel Xeon), summing to 55 s.", "BoltzTraP2, band interpolation and search for valleys (36 atoms, 26 bands, 139 irreducible k-points): 2 s on 4 vCPUs (Intel Xeon).", "Together these used 14 vCPU-hours."]}}